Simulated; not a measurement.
{"formula": "Bi2CuO4", "space_group": "P4/ncc", "property": "effective masses", "method": {"name": "r²SCAN without spin–orbit coupling or phonons, as the bare bands' conductivity masses, averaged over each edge's carriers at 300 K", "program": "The DFT code and BoltzTraP2 26.3.1"}, "notes": ["A carrier's mass is the harmonic mean over directions.", "The distance to the next band is the least at one k-point, among the states within 0.1 eV of the edge.", "Spin–orbit coupling on its heavy atoms can change the masses markedly.", "The moments are held in their order, which a real crystal may have lost at 300 K. Another order, even of nearly the same energy, can halve or double a heavy mass.", "Coordinates of k are in the reciprocal axes of the conventional cell.", "The remaining notes are on the crystal's structure and ground state.", "r²SCAN can choose the wrong magnetic order, or give one to a crystal that really has none."], "caution": "Some of these results are doubtful; see the notes after them.", "structure": {"origin_choice": 2, "cell": {"a": 8.497, "c": 5.849}, "sites": [["Bi", "8f", 0.0815, 0.9185, 0.25], ["Cu", "4c", 0.25, 0.25, 0.0772], ["O", "16g", 0.0488, 0.1439, 0.0895]], "relaxed_in": "r²SCAN", "starting_structure": "a measured one from the Crystallography Open Database"}, "values": {"electron_mass_mₑ": 4.9, "electron_masses_by_direction_mₑ": {"in the ab plane": 6.5, "along c": 3.3}, "electron_density_of_states_mass_mₑ": 7.9, "effective_density_of_conduction_states_at_300_K_per_cm3": 5.5e+20, "conduction_bottom_at": "near k = (0.49, 0, 0.38)", "distance_to_the_next_conduction_band_of_its_spin_eV": 0.0, "hole_mass_mₑ": 3.5, "hole_masses_by_direction_mₑ": {"in the ab plane": 3.4, "along c": 3.9}, "hole_density_of_states_mass_mₑ": 4.6, "effective_density_of_valence_states_at_300_K_per_cm3": 2.5e+20, "valence_top_at": "X", "distance_to_the_next_valence_band_of_its_spin_eV": 0.1}, "ground_state": {"method": "r²SCAN", "program": "dft", "energy_above_hull_meV_per_atom": 0, "magnetic_order": "antiferromagnetic"}, "notes_on_the_results": {"notes": ["The gap of these bands, 1.32 eV, is well under HSE06's, 3.09, but HSE06 can overstate the gaps of such compounds, so either may be the nearer.", "The remaining notes are on the crystal's structure and ground state.", "Without a U, the gap in r²SCAN of a compound with moments on an open d shell can be several times too narrow."], "on_the_method": {"known_error": "We have no test on magnets or on bands as narrow as its electrons' and holes', whose masses depend strongly on the functional, and whose real carriers often hop as small polarons."}}, "run_times": {"this_property": ["r²SCAN single point with band energies, 6 runs (28 atoms, 90 k-points, spin-polarised): from 82 s (bands at 1 k-point) to 12 min (bands at 320 k-points) on 16 vCPUs, summing to 33 min.", "BoltzTraP2, band interpolation and Boltzmann transport (28 atoms, 8 bands, 254 irreducible k-points): 3 s on 4 vCPUs (AMD EPYC).", "Together these used 8.9 vCPU-hours."]}}